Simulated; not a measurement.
{"formula": "NbV6W2", "space_group": "P-1", "property": "electric field gradients and quadrupole couplings", "method": {"name": "r²SCAN", "program": "dft", "known_error": "In our tests on 74 crystals, none a known magnet or with a U, 83 quadrupole couplings lay typically 10% from the measured ones, but small ones can be far off, and in four salts with nearly degenerate d orbitals Fe's Mössbauer splittings were mostly 1.6 to 3 times too large."}, "notes": ["The gradients are for atoms at rest. Vzz is the tensor's principal value of largest size. A coupling is the size of eQVzz/h, for the isotope's tabulated quadrupole moment Q (Stone, IAEA, INDC(NDS)-0833, 2021). A site's number counts its element's sites in the structure's order.", "Spin–orbit coupling is left out, which can move the gradients at and beside W. In our tests it moved some heavy elements' by next to nothing, and Bi's in Bi₂Se₃ by over half.", "We haven't compared a gradient at W with measurement, so the known error doesn't cover it.", "The gradients are those of the magnetic state, whose order, uneven filling of the orbitals or slight distortion can give a site a gradient or an asymmetry that the structure's symmetry forbids. Where it makes a site's atoms differ, the largest is given. An NQR line leaves out the hyperfine field of that order, which would split it.", "The remaining notes are on the crystal's structure and ground state.", "r²SCAN can give a metal moments that are too large, or that the real one lacks, and can choose the wrong order."], "caution": "Some of these results are doubtful; see the notes after them.", "values": {"sites": {"Nb": {"Vzz_1e21_V_per_m2": 1.85, "asymmetry": 0.78, "Vzz_axis": "at 14° to its shortest bond (to V)", "isotope": "93Nb", "quadrupole_coupling_size_MHz": 14.3, "highest_NQR_line_MHz": 2.26}, "V1": {"Vzz_1e21_V_per_m2": -1.21, "asymmetry": 0.61, "isotope": "51V", "quadrupole_coupling_size_MHz": 1.52, "highest_NQR_line_MHz": 0.312}, "V2": {"Vzz_1e21_V_per_m2": -0.94, "asymmetry": 1.0, "isotope": "51V", "quadrupole_coupling_size_MHz": 1.18, "highest_NQR_line_MHz": 0.226}, "V3": {"Vzz_1e21_V_per_m2": -0.78, "asymmetry": 0.51, "isotope": "51V", "quadrupole_coupling_size_MHz": 0.978, "highest_NQR_line_MHz": 0.204}, "W": {"Vzz_1e21_V_per_m2": -10.2, "asymmetry": 0.49}}}, "structure": {"cell": {"a": 2.721, "b": 6.639, "c": 7.441, "alpha": 79.64, "beta": 89.95, "gamma": 82.2}, "sites": [["Nb", "1a", 0, 0, 0], ["V", "2i", 0.2141, 0.3414, 0.1103], ["V", "2i", 0.3254, 0.0017, 0.6634], ["V", "2i", 0.4463, 0.6615, 0.2232], ["W", "2i", 0.1073, 0.6698, 0.5574]], "relaxed_in": "r²SCAN", "starting_structure": "a calculated one from the Alexandria database"}, "ground_state": {"method": "r²SCAN", "program": "dft", "energy_above_hull_meV_per_atom": 64, "magnetic_order": "antiferromagnetic"}, "notes_on_the_results": {"notes": ["By Löwdin's projections, Nb's d orbitals hold 4.63 electrons, and dxy + dx²−y² − (dxz + dyz)/2 − dz² is −0.01, with z along the axis of Vzz. These counts move charge from anions to cations, so they compare only between sites with like neighbours, and to about 0.03 electron. A positive imbalance makes Vzz more positive, but uneven p orbitals, which aren't counted, often outweigh it.", "At V1, V2, V3 and W, a coarser mesh of k-points may change the gradient by up to a quarter, or by 0.04 × 10²¹ V/m² where it is small.", "Where the asymmetry is near 1, Vzz's sign and axis say little."]}, "run_times": {"this_property": ["r²SCAN single point with electric field gradients, 2 runs (18 atoms, spin-polarised): 91 s (360 k-points) and 2.8 min (768 k-points) on 16 vCPUs (AMD EPYC).", "r²SCAN single point (18 atoms, 400 k-points, spin-polarised): 2.0 min on 16 vCPUs (AMD EPYC).", "Together these used 1.7 vCPU-hours."]}}